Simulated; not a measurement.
{"material": "amorphous Al₅₉Si₂₂B₁₉ oxide", "family": "silicate glasses and oxynitrides", "design": {"base": "Al", "second": "B", "second_percent": 19, "third": "Si", "third_percent": 22, "fourth": null, "fourth_percent": 0, "nitrogen": 0}, "nominal_atomic_percent": {"Al": 22.61, "B": 7.28, "O": 61.69, "Si": 8.43}, "method": "One cell of this glass, which learned potentials quenched from the melt and DFT then relaxed. One cell's values scatter about the glass's. Springs kept the hot anions from pairing. So fast a quench leaves more disorder than a real glass has, and the composition may really crystallise or unmix. VASP then calculated the cells in r²SCAN+rVV10 at one k-point, without spin. A cell counts as relaxed if no force is over 0.15 eV/Å. A learned potential proposes how the ions follow a strain or a field, and directions in which it slides are pinned. That can leave one cell's modulus a fifth too high. The moduli are Voigt's averages, an upper bound. Neighbours are counted within 1.32 times the cation's usual distance to its three nearest anions, and their means are over the cations. The mean bond length averages each kind of bond's median. The formation energy is from the elements' crystals and molecules, whose runs had their own cutoff and k-meshes, with no correction. The electrons' responses are plain r²SCAN's. The spectrum is of independent electrons on a finer mesh, with the empty bands raised by HSE06's shift. Tauc's line is fitted where α is 30,000 to 200,000 per cm, and no gap is given where it ends well below the cells' lowest transitions. The index is at 633 nm, from ε∞ in a finite field, with that spectrum's dispersion.", "check_against_measurements": {"summary": "Against measurements on dense films and bulk glasses of oxides and oxynitrides, this method's mean error, and its root-mean-square error in a change, were: density 1% low and 5% (45 cases); Young's modulus 18% low and 21% (29 cases); index 1% high and 3% (34 cases); dielectric constant κ 3% low and 37% (76 cases); Tauc gap 13% low and 23% (31 cases, and 1 with no value). Over amorphous materials of all sorts, they were 1% high and 2% for 50 bond lengths, and 1% high and 13% for 53 coordination numbers. No formation energy or thermal conductivity was compared.", "properties": {"density": {"bar": "met", "least_change_taken_as_resolved": "12%"}, "Young's modulus": {"bar": "missed, with an error in a change of 21% (23% among films), against a bar of 11% and 64% for predicting no change", "least_change_taken_as_resolved": "26%"}, "refractive index": {"bar": "missed, with an error in a change of 4.1% among films, against a bar of 3.5% and 19% for predicting no change", "least_change_taken_as_resolved": "7%"}, "dielectric constant κ": {"bar": "missed, with an error in a change of 37% (45% among films), against a bar of 15% and 90% for predicting no change", "least_change_taken_as_resolved": "57%"}, "Tauc gap": {"bar": "missed, with an error in a change of 23%, against a bar of 9% and 39% for predicting no change", "least_change_taken_as_resolved": "26%"}, "mean bond length": {"bar": "missed, with an error in a change of 2.7% among films, against a bar of 2% and 22% for predicting no change", "least_change_taken_as_resolved": "4%"}, "mean coordination number": {"bar": "missed, with an error in a change of 13% (15% among films), against a bar of 10% and 69% for predicting no change", "least_change_taken_as_resolved": "17%"}}}, "atoms_in_the_cell": {"Al": 23, "B": 7, "O": 63, "Si": 9}, "density_g_per_cm3": 2.851, "youngs_modulus_gpa": 128.766, "mean_coordination": 4.256, "mean_bond_length_angstrom": 1.722, "formation_energy_ev_per_atom": -3.022, "static_dielectric_constant": 7.53, "refractive_index": 1.618, "tauc_gap_ev": 6.215, "bulk_modulus_gpa": 78.469, "shear_modulus_gpa": 52.493, "electronic_dielectric_constant": 2.583, "hse06_gap_between_levels_at_gamma_ev": 5.712, "failures": [], "structure_from_the_learned_potential": {"cubic_cell_side_angstrom": 10.471, "positions_angstrom": {"Al": [[1.646, 0.896, 9.838], [0.534, 3.72, 0.288], [0.279, 5.94, 5.076], [8.176, 6.932, 3.507], [1.901, 6.335, 0.596], [7.148, 10.339, 5.761], [4.537, 9.061, 5.419], [9.024, 1.842, 9.082], [5.104, 2.01, 2.946], [2.824, 10.263, 2.167], [0.397, 7.499, 7.321], [2.44, 9.822, 7.541], [4.995, 6.332, 5.051], [5.853, 9.915, 2.748], [0.66, 10.375, 4.123], [8.35, 1.522, 3.251], [10.09, 4.191, 2.933], [2.549, 5.018, 3.206], [4.737, 3.598, 5.331], [5.645, 7.526, 8.06], [7.005, 5.008, 7.119], [10.375, 1.153, 1.426], [5.941, 10.286, 9.068]], "B": [[9.19, 1.592, 6.102], [9.411, 8.586, 5.306], [2.709, 1.933, 4.634], [7.825, 8.381, 1.533], [5.271, 1.406, 7.435], [4.199, 5.128, 8.831], [8.525, 4.523, 9.395]], "O": [[9.81, 7.306, 5.88], [2.393, 6.665, 2.385], [4.427, 2.652, 1.461], [8.499, 3.382, 3.384], [6.67, 1.048, 2.968], [6.807, 5.871, 3.98], [3.009, 7.127, 10.021], [1.982, 1.054, 3.946], [3.465, 10.124, 6.192], [5.241, 5.947, 8.64], [1.831, 9.173, 3.267], [9.903, 0.582, 3.074], [8.423, 9.357, 0.823], [3.829, 2.52, 4.132], [8.726, 8.451, 4.093], [8.249, 1.167, 5.143], [8.24, 9.077, 6.391], [8.488, 1.433, 1.339], [8.706, 5.802, 9.875], [6.986, 8.728, 8.661], [1.208, 5.079, 9.688], [2.147, 2.628, 10.256], [0.242, 2.846, 1.822], [6.062, 10.384, 0.613], [0.727, 5.718, 7.021], [7.65, 0.797, 9.468], [10.199, 5.089, 1.364], [7.359, 6.737, 7.365], [2.432, 2.473, 5.869], [9.402, 3.488, 9.788], [3.618, 9.08, 1.137], [4.811, 1.192, 8.704], [1.48, 0.88, 7.817], [1.879, 8.237, 7.451], [2.518, 4.512, 1.424], [0.948, 3.349, 7.801], [0.004, 1.865, 5.687], [1.051, 4.497, 4.007], [4.028, 7.862, 4.124], [6.737, 8.421, 2.319], [4.227, 4.292, 9.91], [9.43, 5.71, 3.829], [9.601, 7.983, 8.416], [6.053, 3.361, 4.034], [1.662, 6.956, 4.766], [4.705, 8.804, 9.034], [6.169, 0.308, 7.142], [5.101, 7.654, 6.343], [5.107, 2.422, 6.59], [5.504, 5.006, 6.156], [1.565, 0.484, 1.182], [4.33, 0.319, 2.872], [2.514, 9.871, 9.393], [10.435, 9.542, 5.432], [7.581, 4.158, 8.534], [5.991, 9.669, 4.618], [8.905, 1.662, 7.388], [3.154, 5.01, 7.902], [3.896, 5.091, 4.328], [10.357, 1.135, 10.017], [0.417, 7.322, 0.468], [7.98, 4.282, 5.813], [8.465, 7.106, 1.642]], "Si": [[7.616, 0.315, 0.549], [8.177, 8.107, 7.736], [7.384, 4.273, 4.33], [3.428, 3.418, 0.511], [1.185, 2.114, 6.808], [3.438, 8.667, 10.081], [2.453, 7.717, 3.638], [9.604, 6.418, 0.614], [1.568, 4.821, 8.094]]}}, "structure_relaxed_by_dft": {"cubic_cell_side_angstrom": 10.446, "positions_angstrom": {"Al": [[1.615, 0.865, 9.806], [0.561, 3.712, 0.296], [0.265, 5.913, 5.068], [8.141, 6.945, 3.495], [1.915, 6.309, 0.599], [7.12, 10.314, 5.742], [4.525, 9.046, 5.395], [8.978, 1.85, 9.063], [5.092, 2.005, 2.944], [2.803, 10.239, 2.17], [0.418, 7.477, 7.306], [2.417, 9.783, 7.509], [5.005, 6.323, 5.029], [5.827, 9.892, 2.704], [0.653, 10.332, 4.101], [8.323, 1.527, 3.247], [10.065, 4.183, 2.925], [2.548, 4.974, 3.198], [4.716, 3.605, 5.315], [5.646, 7.513, 8.038], [6.996, 4.997, 7.115], [10.342, 1.148, 1.422], [5.931, 10.264, 9.027]], "B": [[9.14, 1.612, 6.087], [9.403, 8.584, 5.311], [2.693, 1.919, 4.614], [7.823, 8.365, 1.527], [5.237, 1.415, 7.421], [4.197, 5.115, 8.798], [8.524, 4.518, 9.378]], "O": [[9.792, 7.295, 5.882], [2.391, 6.624, 2.377], [4.438, 2.625, 1.44], [8.48, 3.377, 3.378], [6.647, 1.05, 2.96], [6.779, 5.874, 3.981], [3.04, 7.086, 10.008], [1.966, 1.041, 3.916], [3.434, 10.101, 6.157], [5.243, 5.936, 8.616], [1.804, 9.134, 3.245], [9.865, 0.572, 3.066], [8.406, 9.346, 0.809], [3.807, 2.528, 4.108], [8.734, 8.452, 4.085], [8.204, 1.176, 5.125], [8.229, 9.076, 6.379], [8.458, 1.448, 1.338], [8.713, 5.801, 9.851], [6.981, 8.716, 8.645], [1.226, 5.071, 9.668], [2.135, 2.6, 10.218], [0.24, 2.838, 1.822], [6.037, 10.342, 0.661], [0.715, 5.693, 7.004], [7.589, 0.813, 9.455], [10.208, 5.095, 1.367], [7.362, 6.725, 7.354], [2.416, 2.442, 5.856], [9.402, 3.484, 9.775], [3.604, 9.056, 1.139], [4.786, 1.197, 8.697], [1.443, 0.851, 7.793], [1.924, 8.17, 7.449], [2.509, 4.472, 1.417], [0.948, 3.331, 7.796], [10.422, 1.907, 5.667], [1.043, 4.481, 4.002], [4.016, 7.84, 4.108], [6.751, 8.394, 2.342], [4.212, 4.279, 9.879], [9.388, 5.703, 3.821], [9.612, 7.999, 8.401], [6.037, 3.358, 4.025], [1.642, 6.935, 4.756], [4.704, 8.787, 9.007], [6.135, 0.304, 7.121], [5.111, 7.648, 6.318], [5.075, 2.427, 6.57], [5.507, 4.999, 6.142], [1.55, 0.47, 1.171], [4.305, 0.32, 2.877], [2.508, 9.837, 9.359], [10.438, 9.541, 5.454], [7.566, 4.144, 8.53], [5.975, 9.649, 4.591], [8.865, 1.658, 7.376], [3.155, 4.99, 7.862], [3.886, 5.081, 4.327], [10.305, 1.119, 9.991], [0.449, 7.33, 0.468], [7.977, 4.271, 5.811], [8.473, 7.099, 1.639]], "Si": [[7.586, 0.326, 0.559], [8.18, 8.099, 7.723], [7.37, 4.271, 4.326], [3.424, 3.385, 0.496], [1.162, 2.101, 6.794], [3.436, 8.637, 10.054], [2.44, 7.685, 3.626], [9.611, 6.422, 0.611], [1.57, 4.803, 8.072]]}}, "run_times": ["melt and quench on the learned potential PET-MAD-S 1.6 (with VASP's single points, to correct its pressure), 6 runs (99 to 102 atoms): 7,886 to 8,483 s each on 4 vCPUs (AMD EPYC).", "r²SCAN+rVV10 relaxation in VASP, 6 runs (99 to 102 atoms): 279 to 523 s each on 16 vCPUs (AMD EPYC, Intel Xeon).", "r²SCAN response to a field in VASP, 4 runs (99 to 102 atoms): 421 to 1,590 s each on 16 vCPUs (AMD EPYC, Intel Xeon).", "r²SCAN+rVV10 force constants in VASP, 4 runs (99 to 102 atoms): 313 to 866 s each on 16 vCPUs (AMD EPYC, Intel Xeon).", "r²SCAN+rVV10 elastic constants in VASP, 6 runs (99 to 102 atoms): 486 to 1,091 s each on 16 vCPUs (AMD EPYC, Intel Xeon).", "HSE06 levels in VASP, 4 runs (99 to 102 atoms): 101 to 163 s each on 16 vCPUs (AMD EPYC, Intel Xeon).", "r²SCAN optical spectrum in VASP, 4 runs (99 to 102 atoms): 418 to 602 s each on 16 vCPUs (AMD EPYC, Intel Xeon)."]}